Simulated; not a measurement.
{"formula": "CuBe2Cl6", "space_group": "C2/c", "property": "electric field gradients and quadrupole couplings", "method": {"name": "r²SCAN+U+rVV10 (U = 3 eV on Cu)", "program": "dft", "known_error": "In our tests on 74 crystals, none a known magnet or with a U, 83 quadrupole couplings lay typically 10% from the measured ones, but small ones can be far off, and in four salts with nearly degenerate d orbitals Fe's Mössbauer splittings were mostly 1.6 to 3 times too large."}, "notes": ["The gradients are for atoms at rest. Vzz is the tensor's principal value of largest size. A coupling is the size of eQVzz/h, for the isotope's tabulated quadrupole moment Q (Stone, IAEA, INDC(NDS)-0833, 2021). A site's number counts its element's sites in the structure's order.", "The gradients are those of the magnetic state, whose order, uneven filling of the orbitals or slight distortion can give a site a gradient or an asymmetry that the structure's symmetry forbids. Where it makes a site's atoms differ, the largest is given. An NQR line leaves out the hyperfine field of that order, which would split it.", "The remaining notes are on the crystal's structure and ground state.", "In our tests on five chlorides and bromides, the gap in r²SCAN with a U was up to 1.5 eV too narrow.", "r²SCAN+U+rVV10 can choose the wrong magnetic order, or give one to a crystal that really has none."], "caution": "Some of these results are doubtful; see the notes after them.", "values": {"sites": {"Cu": {"Vzz_1e21_V_per_m2": -12.4, "asymmetry": 0.08, "Vzz_axis": "at 87° to its shortest bond (to Cl)", "isotope": "63Cu", "quadrupole_coupling_size_MHz": 65.7, "highest_NQR_line_MHz": 32.9}, "Be": {"Vzz_1e21_V_per_m2": 0.064, "asymmetry": 0.97, "isotope": "9Be", "quadrupole_coupling_size_MHz": 0.082, "highest_NQR_line_MHz": 0.047}, "Cl1": {"Vzz_1e21_V_per_m2": -9.67, "asymmetry": 0.7, "isotope": "35Cl", "quadrupole_coupling_size_MHz": 19.1, "highest_NQR_line_MHz": 10.3}, "Cl2": {"Vzz_1e21_V_per_m2": -12.9, "asymmetry": 0.47, "isotope": "35Cl", "quadrupole_coupling_size_MHz": 25.5, "highest_NQR_line_MHz": 13.2}, "Cl3": {"Vzz_1e21_V_per_m2": 11.2, "asymmetry": 0.91, "isotope": "35Cl", "quadrupole_coupling_size_MHz": 22.2, "highest_NQR_line_MHz": 12.5}}}, "structure": {"cell": {"a": 11.765, "b": 10.476, "c": 6.641, "beta": 106.4}, "sites": [["Cu", "4e", 0, 0.0493, 0.25], ["Be", "8f", 0.249, 0.023, 0.2519], ["Cl", "8f", 0.1182, 0.1091, 0.6849], ["Cl", "8f", 0.1485, 0.1838, 0.2171], ["Cl", "8f", 0.1469, 0.4941, 0.9457]], "relaxed_in": "r²SCAN+U+rVV10 (U = 3 eV on Cu)", "starting_structure": "a calculated one from the Alexandria database"}, "ground_state": {"method": "r²SCAN+U+rVV10", "program": "dft", "energy_above_hull_meV_per_atom": 47, "magnetic_order": "antiferromagnetic"}, "notes_on_the_results": {"notes": ["By Löwdin's projections, Cu's d orbitals hold 9.45 electrons, and dxy + dx²−y² − (dxz + dyz)/2 − dz² is −0.51, with z along the axis of Vzz. These counts move charge from anions to cations, so they compare only between sites with like neighbours, and to about 0.03 electron. A positive imbalance makes Vzz more positive, but uneven p orbitals, which aren't counted, often outweigh it.", "Where the asymmetry is near 1, Vzz's sign and axis say little.", "The remaining notes are on the crystal's structure and ground state.", "The electrons with a U may settle in several states, and this is the lowest that a search found in this cell."]}, "run_times": {"this_property": ["r²SCAN+U+rVV10 single point with electric field gradients (36 atoms, 48 k-points, spin-polarised): 72 s on 16 vCPUs (Intel Xeon).", "r²SCAN+U+rVV10 single point (36 atoms, 48 k-points, spin-polarised): 87 s on 16 vCPUs (Intel Xeon).", "Together these used 42 vCPU-minutes."]}}